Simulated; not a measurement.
{"formula": "CaZnOS", "space_group": "P6_3mc", "property": "the gap in a hybrid whose exact exchange follows the crystal's screening at every distance", "method": {"name": "a range-separated dielectric-dependent hybrid, starting from the crystal as relaxed in r²SCAN", "program": "dft", "run_in": "DD-RSH-CAM with spin–orbit coupling", "in_general": "DD-RSH-CAM (Chen et al., 2018, Phys. Rev. Materials 2, 073803) has full exact exchange at short range, and at long range a share 1/ε∞, by r²SCAN. Elements beyond Ni bring spin–orbit coupling, except beside some lanthanides. Zero-point motion is omitted. On 37 semiconductors without O or Cu, at measured cells, its mean error was 0.16 eV, and plain HSE06's 0.22. Many oxides' gaps are 0.5 to 1 eV too wide. The DFT code gives the permittivity, the screening and the levels. Our own scripts fit the range, and find the band edges, taking levels between the k-mesh's points from a like hybrid of shorter range."}, "notes": ["The DFT code calculated the crystal as relaxed in r²SCAN, with no atom moved, and made its orbitals self-consistent in the dielectric-dependent hybrid DD-RSH-CAM. Here its share of exact exchange falls from 100% at short range to 22.5% at long range, and the rest is PBE's. The share is half way down when two electrons are 0.36 Å apart."], "structure": {"cell": {"a": 3.75, "c": 11.333}, "sites": [["Ca", "2b", "1/3", "2/3", 0], ["Zn", "2a", 0, 0, 0.229], ["O", "2a", 0, 0, 0.0616], ["S", "2b", "1/3", "2/3", 0.3107]], "relaxed_in": "r²SCAN", "starting_structure": "a calculated one from the Materials Project"}, "values": {"band_gap_by_DD-RSH-CAM_in_eV": 4.94, "excess_of_the_least_direct_gap_over_the_band_gap_by_DD-RSH-CAM_in_eV": 0, "electronic_permittivity_by_r²SCAN": 4.44, "inverse_range_of_the_screening_in_Å⁻¹": 1.32}, "notes_on_the_results": {"notes": ["The share at long range is the inverse of the electronic permittivity, which by perturbation theory in r²SCAN is 4.44, the mean of the principal values 4.03, 4.64 and 4.64.", "The inverse range, μ = 1.32 Å⁻¹, is fitted to the screening, as calculated at 574 wavevectors in the random-phase approximation on r²SCAN's bands.", "Band gap in DD-RSH-CAM, with spin–orbit coupling: 4.94 eV, direct, at Γ. Without the coupling the band gap is 4.97 eV."]}, "run_times": {"this_calculation": ["r²SCAN DFPT permittivity and Born charges with their ground state (8 atoms, 72 k-points, further k-points of its own for the field's response): 20 s on 4 vCPUs (AMD EPYC).", "RPA@r²SCAN dielectric matrix at one q-point with its ground state (8 atoms, 4 k-points, 1,239 empty bands, 150 eV screening cutoff): 6 s on 16 vCPUs (AMD EPYC).", "DD-RSH-CAM single point (8 atoms, 50 k-points): 22 s on 16 vCPUs (AMD EPYC).", "r²SCAN+SOC single point with band energies (8 atoms, 54 k-points, with a search for the band edges over many further k-points): 9 s on 16 vCPUs (Intel Xeon).", "DD-RSH-CAM+SOC single point (8 atoms, 50 k-points): 57 s on 16 vCPUs (AMD EPYC).", "Together these used 26 vCPU-minutes."]}}